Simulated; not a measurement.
{"formula": "ZrRu5Ga4", "space_group": "P4/mmm", "property": "relaxed structure and formation energy", "method": {"name": "r²SCAN", "program": "dft", "known_error": "On alloys and other crystals with few anions or none in our tests, it missed measured formation enthalpies by 0.05 eV per atom and volumes by 1.5% on average. Its competing phases and elements may have used any of our builds. Put on one zero, their energies agreed within 0.13 meV per atom in nine of ten, but about one magnetic run in fifty ended in another state."}, "notes": ["A learned potential took the relaxation's first steps, and DFT finished it. No distortion of lower symmetry was looked for, except any that an order of spins or orbitals brings, so the crystal may be unstable against one.", "The hull is built from a list of measured and predicted phases of these elements, in the same method. Most of those were relaxed by a learned potential and then loosely by DFT, which in a few left the potential's cell as it was.", "In our tests the cohesive energies of 22 transition metals missed by 0.4 eV per atom on average, and a compound carries its elements' errors in proportion.", "The states at the Fermi level are averaged over about 0.1 eV.", "A label such as Ru1 counts that element's sites, in the structure's order.", "The formation energy is relative to ω-Zr (lower in r²SCAN than its usual form), hcp Ru and α-Ga.", "Our list of phases has no other structure of this formula, so none was compared.", "The calculation leaves out spin–orbit coupling, which is strong on Ru, and can change or remove the moments, and with them the order and any gap."], "caution": "Some of these results are doubtful; see the notes after them.", "values": {"formation_energy_eV_per_atom": -0.395, "energy_above_hull_meV_per_atom": 73, "cohesive_energy_eV_per_atom": 5.25, "band_gap_eV": 0.0, "states_at_fermi_level_per_eV_per_atom": 0.64, "unenhanced_sommerfeld_coefficient_mJ_per_K2_per_mol_of_atoms": 1.5, "density_g_per_cm3": 10.18, "volume_Å3_per_atom": 14.28, "magnetic_order": "ferromagnetic", "kind_of_order_is_decided_in_this_method": false, "net_moment_μB_per_formula_unit": 0.8, "dimensions_of_bonding": 3, "is_polar": false, "nearest_neighbours_Å": {"Ru–Ga": 2.62, "Zr–Ru": 2.74}, "neighbours": {"Zr": "8 Ru at 2.74 Å, 4 Zr at 3.09 Å and 2 Ga at 3.11 Å", "Ru1": "8 Ga at 2.63 Å and 6 Ru (2 at 2.92 and 4 at 3.09 Å)", "Ru2": "4 Ga at 2.62 Å, 4 Zr at 2.74 Å and 5 Ru (1 at 2.91 and 4 at 3.09 Å)", "Ru3": "8 Ga at 2.62 Å and 6 Ru (1 at 2.91, 1 at 2.92 and 4 at 3.09 Å)", "Ga1": "8 Ru at 2.62 Å, 5 Ga (1 at 2.91 and 4 at 3.09 Å) and 1 Zr at 3.11 Å", "Ga2": "8 Ru (4 at 2.62 and 4 at 2.63 Å) and 6 Ga (1 at 2.91, 1 at 2.93 and 4 at 3.09 Å)"}, "lowest_mixture_of_other_formulas": [{"formula": "ZrRu6Ga5", "space_group": "Cmmm", "share_of_atoms": 0.8, "formation_energy_eV_per_atom": -0.447, "structure_is_from": "Alexandria"}, {"formula": "ZrRu3Ga2", "space_group": "P-3m1", "share_of_atoms": 0.2, "formation_energy_eV_per_atom": -0.549, "structure_is_by_analogy": true}], "energy_above_that_mixture_meV_per_atom": 73}, "structure": {"cell": {"a": 3.089, "c": 14.969}, "sites": [["Zr", "1a", 0, 0, 0], ["Ru", "1d", 0.5, 0.5, 0.5], ["Ru", "2h", 0.5, 0.5, 0.1105], ["Ru", "2h", 0.5, 0.5, 0.3048], ["Ga", "2g", 0, 0, 0.2076], ["Ga", "2g", 0, 0, 0.402]], "relaxed_in": "r²SCAN", "before_relaxation": {"source": "a calculated one from the Alexandria database", "space_group": "P4/mmm", "cell": {"a": 3.117, "c": 15.133}, "sites": [["Zr", "1a", 0, 0, 0], ["Ru", "1d", 0.5, 0.5, 0.5], ["Ru", "2h", 0.5, 0.5, 0.1103], ["Ru", "2h", 0.5, 0.5, 0.3041], ["Ga", "2g", 0, 0, 0.2068], ["Ga", "2g", 0, 0, 0.4019]]}}, "notes_on_the_results": {"notes": ["The magnetic order is undecided, since the lowest states are too close to rank with confidence. DFT often gives a metal weak moments that the real one lacks, so this one's may not be real."]}, "run_times": {"relaxation_and_ground_state": ["The learned potential PET-MAD, first guess at the structure, which DFT may not use (10 atoms): 13 s on 4 vCPUs (AMD EPYC).", "r²SCAN single point, 6 runs (10 atoms): from 9 s (256 k-points, light settings) to 46 s (676 k-points) on 4 vCPUs (Intel Xeon), summing to 2.4 min.", "r²SCAN single point, 6 runs (spin-polarised): from 13 s (10 atoms, 676 k-points) to 35 s (20 atoms, 128 k-points, light settings) on 16 vCPUs, summing to 2.2 min.", "r²SCAN relaxation (10 atoms, 288 k-points, spin-polarised, 5 steps): 17 s on 16 vCPUs (Intel Xeon).", "r²SCAN single point, 6 runs (20 atoms, 128 k-points, spin-polarised, light settings): 30 s to 1.9 min each on 16 vCPUs (Intel Xeon), summing to 6.1 min.", "r²SCAN single point with band energies (10 atoms, 676 k-points, bands at 162 k-points, spin-polarised): 29 s on 16 vCPUs (Intel Xeon).", "Together these used 2.6 vCPU-hours."]}}